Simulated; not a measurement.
{"formula": "CaMnTeO6", "space_group": "P-31c", "property": "Bader charges", "method": {"name": "r²SCAN+U (U = 1.7 eV on Mn), with Bader's analysis of the density", "program": "our DFT code", "known_error": "In our tests on over 100 crystals, our DFT code's and VASP's mean charges of an element differed by 0.01 e in the median, and by about 0.3 e at most, in perchlorates, where our DFT code's match a calculation with all the electrons."}, "notes": ["A Bader charge is not an oxidation state: in a salt it's usually smaller, and in an alloy it also counts how the atoms share the space.", "Our own script averages the atoms' charges, and gives any maximum of the density on a bond between two like atoms of a non-metal or metalloid to those atoms.", "The values leave out spin–orbit coupling.", "The remaining notes are on the crystal's structure and ground state.", "In our tests on oxides, the gap in r²SCAN with a U missed measured ones by 0.5 eV on average, and was about as often too wide as too narrow.", "r²SCAN+U can choose the wrong magnetic order, or give one to a crystal that really has none."], "structure": {"cell": {"a": 5.051, "c": 10.109}, "sites": [["Ca", "2b", 0, 0, 0], ["Mn", "2c", "1/3", "2/3", 0.25], ["Te", "2d", "2/3", "1/3", 0.25], ["O", "12i", 0.0032, 0.3733, 0.145]], "relaxed_in": "r²SCAN+U (U = 1.7 eV on Mn)", "starting_structure": "a calculated one from the Alexandria database"}, "values": {"mean_charges_e": {"Ca": 1.69, "Mn": 2.02, "Te": 3.43, "O": -1.19}, "mean_basin_volumes_Å3": {"Ca": 12.3, "Mn": 6.7, "Te": 8.5, "O": 14.0}}, "ground_state": {"method": "r²SCAN+U", "program": "our DFT code", "energy_above_hull_meV_per_atom": 0, "magnetic_order": "antiferromagnetic"}, "run_times": {"this_property": ["Our DFT code, r²SCAN+U single point with Bader charges (36 atoms, 128 k-points, spin-polarised): 66 s on 16 vCPUs (AMD EPYC)."]}}